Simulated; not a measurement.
{"formula": "Y2PdSn", "space_group": "P2_1/m", "property": "orbital make-up of the electronic states", "method": {"name": "r²SCAN, with Löwdin's projections of the states", "program": "our DFT code", "known_error": "In our tests on 61 crystals, our DFT code and VASP agreed within 0.05 eV on a centre and 1 point on a share nine times in ten, but another choice of orbitals often changes a share by 10 to 60% of itself, and typically moves a centre by 0.1 eV, or by 0.3 for an early metal's d and 0.7 for a metal's p."}, "notes": ["Our DFT code projects the states on free atoms' orbitals, made orthogonal by Löwdin's method, and our own script averages over energy, so counts and shares are approximate.", "A shell's centre is the mean energy of the middle 80% of its filled states, over all its element's atoms, and its marks are the means around their 10% and 90% points. Its count includes its share of the bonds, so a formally empty shell has one too.", "Energies are from the Fermi level, and states are counted down to −12 eV, or −17 for Y 4d, Sn 5s and Sn 5p. A shell may have gaps between its marks, so its centre is a mean and needn't be a level. Weight in a distant band can pull a mark far out, and the centre too.", "Densities of states are of both spins, and are converged to about 5%, except beside narrow peaks and in dips. Those at the Fermi level are averaged over about 0.1 eV, so beside a steep edge they take in its tail.", "The rest of the states lies in shells that aren't named, such as most elements' outer s, or in no orbital, as between the atoms. Most metals' empty p shells aren't projected on, so their neighbours' counts and shares take in part of that weight.", "The d shell of Y is wide enough to take in part of the neighbours' states, so its weight in the filled states and at the Fermi level can be too high.", "These states are calculated without spin–orbit coupling, which would split Sn 5p."], "structure": {"cell": {"a": 6.085, "b": 4.408, "c": 8.06, "beta": 110.65}, "sites": [["Y", "2e", 0.2101, 0.25, 0.4455], ["Y", "2e", 0.2268, 0.25, 0.9084], ["Pd", "2e", 0.6565, 0.25, 0.2931], ["Sn", "2e", 0.6749, 0.25, 0.7926]], "relaxed_in": "r²SCAN", "starting_structure": "a calculated one from the Alexandria database"}, "values": {"filled_shells": {"Y 4d": {"electrons_per_atom": 1.9, "centre_eV": -2.08, "lower_mark_eV": -5.2, "upper_mark_eV": -0.6}, "Pd 4d": {"electrons_per_atom": 9.3, "centre_eV": -3.36, "lower_mark_eV": -3.9, "upper_mark_eV": -2.5}, "Sn 5s": {"electrons_per_atom": 1.4, "centre_eV": -7.61, "lower_mark_eV": -8.3, "upper_mark_eV": -4.0}, "Sn 5p": {"electrons_per_atom": 3.3, "centre_eV": -2.17, "lower_mark_eV": -4.1, "upper_mark_eV": -0.6}}, "states_at_the_fermi_level_per_eV_per_atom": 0.24, "mean_states_per_eV_per_atom_in_ranges_from_the_fermi_level": {"−1.5 to 0 eV": 0.65, "−0.3 to 0 eV": 0.19, "0 to 0.3 eV": 0.5, "0 to 1.5 eV": 0.79}, "shares_at_the_fermi_level_percent": {"Y 4d": 60, "Sn 5p": 20, "Pd 4d": 8, "Sn 5s": 1, "the rest": 12}, "states_at_the_fermi_level_per_eV_per_atom_of_its_element": {"Y 4d": 0.29, "Pd 4d": 0.076, "Sn 5s": 0.006, "Sn 5p": 0.19}}, "ground_state": {"method": "r²SCAN", "program": "our DFT code", "energy_above_hull_meV_per_atom": 17, "magnetic_order": "none"}, "notes_on_the_results": {"notes": ["Within 1.5 eV of the Fermi level the density of states, per eV and atom and averaged over about 0.1 eV, is highest (1.07) at +0.95 eV. Within 1.5 eV of the Fermi level it is lowest (0.17) at −0.10 eV."]}, "run_times": {"this_property": ["Our DFT code, r²SCAN single point with density of states (8 atoms, 240 k-points, 1,620-point k-mesh for the density of states): 41 s on 16 vCPUs (AMD EPYC)."]}}